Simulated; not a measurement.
{"formula": "TlIn3Br8", "space_group": "C2/m", "property": "effective masses", "method": {"name": "r²SCAN+rVV10 without spin–orbit coupling or phonons, as the bare bands' conductivity masses, averaged over each edge's carriers at 300 K", "program": "The DFT code and BoltzTraP2 26.3.1", "known_error": "We have no test on bands as narrow as its holes', whose masses depend strongly on the functional, and whose real carriers often hop as small polarons, while in our tests the electrons' masses of 12 semiconductors were 8% off HSE06's."}, "notes": ["A carrier's mass is the harmonic mean over directions.", "The distance to the next band is the least at one k-point, among the states within 0.1 eV of the edge.", "Spin–orbit coupling on its heavy atoms can change the masses markedly.", "Coordinates of k are in the reciprocal axes of the conventional cell.", "The remaining notes are on the crystal's structure and ground state.", "Without spin–orbit coupling, the gap in r²SCAN+rVV10 of a halide of Tl or Pb is typically about 10% too narrow."], "caution": "The crystal's structure or ground state is in some doubt; see the notes after the results.", "structure": {"cell": {"a": 10.476, "b": 7.847, "c": 10.732, "beta": 89.94}, "sites": [["Tl", "2a", 0, 0, 0], ["In", "2c", 0, 0, 0.5], ["In", "4i", 0.4305, 0, 0.2506], ["Br", "4i", 0.314, 0, 0.4556], ["Br", "4i", 0.3165, 0, 0.0445], ["Br", "8j", 0.071, 0.2372, 0.251]], "relaxed_in": "r²SCAN+rVV10", "starting_structure": "a calculated one from the Alexandria database"}, "values": {"electron_mass_mₑ": 0.96, "electron_masses_by_direction_mₑ": {"normal to the bc plane": 0.7, "along b": 0.8, "along c": 2.3}, "electron_density_of_states_mass_mₑ": 1.8, "effective_density_of_conduction_states_at_300_K_per_cm3": 6e+19, "conduction_bottom_at": "near k = (0.34, 0, −0.03)", "distance_to_the_next_conduction_band_eV": 0.17, "hole_mass_mₑ": 4.3, "hole_masses_by_direction_mₑ": {"at 19° from the normal to the bc plane": 2.8, "at 19° from c": 5.0, "along b": 7.2}, "hole_density_of_states_mass_mₑ": 8.9, "effective_density_of_valence_states_at_300_K_per_cm3": 6.6e+20, "valence_top_at": "near k = (0.35, 0.25, −0.19)", "distance_to_the_next_valence_band_eV": 0.41}, "ground_state": {"method": "r²SCAN+rVV10", "program": "dft", "energy_above_hull_meV_per_atom": 65, "magnetic_order": "none"}, "notes_on_the_results": {"notes": ["The remaining notes are on the crystal's structure and ground state.", "The crystal's relaxation moved far from the starting structure."]}, "run_times": {"this_property": ["r²SCAN+rVV10 single point with band energies, 6 runs (12 atoms, 30 k-points): from 7 s (bands at 260 k-points) to 36 s (bands at 320 k-points) on 16 vCPUs, summing to 1.8 min.", "r²SCAN+rVV10 single point with band energies (12 atoms, 30 k-points, bands at 2 k-points): 12 s on 4 vCPUs (Intel Xeon).", "BoltzTraP2, band interpolation and Boltzmann transport (12 atoms, 3 bands, 570 irreducible k-points): 11 s on 4 vCPUs (AMD EPYC).", "Together these used 30 vCPU-minutes."]}}